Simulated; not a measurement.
{"formula": "Ca4AgO5", "space_group": "I4/m", "property": "phonon spectrum", "method": {"name": "harmonic phonons by finite displacements in r²SCAN", "program": "Our DFT code for the forces and phonopy 4.13 for the interpolation, with our own scripts for the force constants and sums", "known_error": "In our tests of r²SCAN, 11 of 136 crystals with a measured structure had an imaginary mode, and in 7 crystals whose lowest mode was at 20i to 73i cm⁻¹, VASP's lay within 9 cm⁻¹ of it."}, "notes": ["The force constants are from frozen waves at 4 distinct wavevectors, on a superlattice that is at least 9 Å across.", "The electrons are smeared by 0.15 eV, which weakens any anomaly that comes from the Fermi surface.", "The zone's boundary is listed only where a wave doubles the cell.", "The k-points can move a metal's low modes far: in our tests a denser mesh raised one by half in one metal, and made a large imaginary one real in another.", "The spectrum is that of this magnetic state, and weak moments that the real metal lacks could hide an instability.", "The dispersion's lines are in the reciprocal axes of the conventional cell, and run from Γ up to the wave that doubles the primitive cell. A point with * is interpolated, which is least sure for the lowest branches, and can make a real mode imaginary. On a superlattice under 10 Å across, a low mode with * can be off by half or more, as one was in our test of HfVGe.", "A negative frequency is an imaginary one.", "Wavevectors q are in the reciprocal axes of the conventional cell. After ≡ comes the shortest equivalent one.", "The remaining notes are on the crystal's structure and ground state.", "Without a U, r²SCAN can turn an insulating oxide or halide with moments into a metal.", "r²SCAN can give a metal moments that are too large, or that the real one lacks, and can choose the wrong order."], "caution": "Some of these results are doubtful; see the notes after them.", "structure": {"cell": {"a": 7.579, "c": 4.702}, "sites": [["Ag", "2a", 0, 0, 0], ["Ca", "8h", 0.2004, 0.3957, 0], ["O", "2b", 0, 0, 0.5], ["O", "8h", 0.1032, 0.6921, 0]], "relaxed_in": "r²SCAN", "starting_structure": "a calculated one from the Alexandria database"}, "values": {"has_imaginary_modes": true, "most_imaginary_frequency_cm-1": -237, "most_imaginary_at": "q = (1/2, 0, 1/2)", "highest_frequency_cm-1": 480, "optical_frequencies_at_gamma_cm-1": [132, 132, 134, 192, 204, 210, 240, 243, 243, 256, 256, 286, 291, 295, 295, 301, 332, 346, 346, 351, 371, 371, 374, 380, 401, 402, 402], "frequencies_at_zone_boundary_cm-1": {"q = (1/2, 0, 1/2)": [-237, 104, 106, 107, 119, 162, 176, 185, 196, 201, 213, 221, 238, 240, 270, 292, 301, 317, 318, 331, 335, 339, 343, 346, 346, 349, 441, 446, 469, 480], "q = (1/2, 1/2, 0)": [21, 92, 96, 108, 125, 152, 169, 169, 197, 207, 212, 223, 239, 266, 279, 280, 295, 296, 306, 318, 331, 343, 350, 356, 376, 379, 384, 396, 411, 452], "q = (0, 0, 1) ≡ (1, 0, 0)": [102, 104, 104, 110, 153, 169, 169, 176, 179, 179, 223, 242, 242, 244, 276, 276, 281, 311, 311, 313, 333, 341, 341, 357, 357, 357, 397, 429, 429, 452]}, "dispersion_cm-1": {"(ζ, 0, 0)": {"ζ = 0": [0, 0, 0, 132, 132, 134, 192, 204, 210, 240, 243, 243, 256, 256, 286, 291, 295, 295, 301, 332, 346, 346, 351, 371, 371, 374, 380, 401, 402, 402], "ζ = 1/2*": [55, 78, 93, 107, 130, 133, 173, 189, 192, 212, 226, 237, 242, 268, 276, 277, 289, 298, 300, 317, 341, 350, 353, 361, 366, 374, 389, 391, 416, 447], "ζ = 1": [102, 104, 104, 110, 153, 169, 169, 176, 179, 179, 223, 242, 242, 244, 276, 276, 281, 311, 311, 313, 333, 341, 341, 357, 357, 357, 397, 429, 429, 452]}, "(ζ, ζ, 0)": {"ζ = 0": [0, 0, 0, 132, 132, 134, 192, 204, 210, 240, 243, 243, 256, 256, 286, 291, 295, 295, 301, 332, 346, 346, 351, 371, 371, 374, 380, 401, 402, 402], "ζ = 1/4*": [-44, 58, 87, 113, 130, 135, 178, 198, 199, 216, 232, 241, 245, 271, 272, 282, 292, 297, 307, 324, 344, 350, 355, 362, 373, 377, 381, 382, 408, 436], "ζ = 1/2": [21, 92, 96, 108, 125, 152, 169, 169, 197, 207, 212, 223, 239, 266, 279, 280, 295, 296, 306, 318, 331, 343, 350, 356, 376, 379, 384, 396, 411, 452]}, "(0, 0, ζ)": {"ζ = 0": [0, 0, 0, 132, 132, 134, 192, 204, 210, 240, 243, 243, 256, 256, 286, 291, 295, 295, 301, 332, 346, 346, 351, 371, 371, 374, 380, 401, 402, 402], "ζ = 1/2*": [-229, 102, 102, 119, 154, 154, 163, 191, 194, 203, 203, 222, 255, 271, 277, 277, 306, 306, 306, 335, 337, 337, 338, 345, 345, 345, 455, 462, 462, 464], "ζ = 1": [102, 104, 104, 110, 153, 169, 169, 176, 179, 179, 223, 242, 242, 244, 276, 276, 281, 311, 311, 313, 333, 341, 341, 357, 357, 357, 397, 429, 429, 452]}}, "density_of_states": {"bin_width_cm-1": 25, "percent_of_modes": [0, 1, 1, 3, 7, 4, 4, 8, 7, 6, 6, 8, 8, 12, 9, 2, 3, 4, 4, 1], "percent_imaginary": 2.5}, "mean_frequency_cm-1": null, "zero_point_energy_meV_per_atom": null, "vibrational_entropy_J_per_K_mol_atoms": null, "isochoric_heat_capacity_J_per_K_mol_atoms": null}, "ground_state": {"method": "r²SCAN", "program": "our DFT code", "energy_above_hull_meV_per_atom": 41, "magnetic_order": "ferromagnetic", "kind_of_order_is_decided_in_this_method": false}, "notes_on_the_results": {"notes": ["The imaginary modes weren't calculated again with more k-points, although too few can make one where the bands are steep.", "There are imaginary modes at 1 of the 4 wavevectors that were calculated. The lowest calculated mode is 237i cm⁻¹ at q = (1/2, 0, 1/2). It has 96% of its kinetic energy on O, and moves the atoms mostly along c. O moves furthest. So in r²SCAN the crystal would distort at 0 K, but that functional can invent such a mode in a magnetic metal. In our test it gave a stable ferromagnet (hcp Co) a mode of about 250i cm⁻¹ in two codes, where PBEsol has a real one at 266 cm⁻¹.", "The sums over the modes don't count as values, since they need every mode to be real. With every imaginary mode, which is 2.5% of all, taken as a real one of the same size, the sums over the zone give a mean frequency of 267 cm⁻¹, a zero-point energy of 49.7 meV per atom, and at 298 K an entropy of 23.2 and a heat capacity of 21.4 J/(K·mol of atoms).", "It's calculated as a metal, without LO–TO splitting, so if the real crystal has a gap, the top of each band of modes may be too low.", "The forces are those of its calculated ferromagnetic order at 0 K.", "The remaining notes are on the crystal's structure and ground state.", "The magnetic order is undecided, since the lowest states are too close to rank with confidence."]}, "run_times": {"this_property": ["Our DFT code, r²SCAN single point, 46 runs (spin-polarised): from 30 s (10 atoms, 504 k-points) to 86 s (20 atoms, 252 k-points) on 16 vCPUs (AMD EPYC), summing to 48 min.", "phonopy, phonon spectrum and thermal properties from given force constants (10 atoms): 2 s on 4 vCPUs (AMD EPYC).", "phonopy, phonon density of states from given force constants (10 atoms): 2 s on 4 vCPUs (AMD EPYC).", "phonopy, phonon dispersion from given force constants (10 atoms): 2 s on 4 vCPUs (AMD EPYC).", "Together these used 13 vCPU-hours."]}}